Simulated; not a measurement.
{"property": "binding energies and charge levels of a defect pair", "host": "silicon", "formula": "Si", "space_group": "Fd-3m", "defect": "Sb on a site of Si next to an interstitial Ni", "symbol": "Sb_Si–Ni_i", "method": "The defects' values and the gaps are calculated by DFT, and not measured. The main ones are the hybrid HSE06's, with r²SCAN's beside them where those were obtained. The program is the DFT code, a plane-wave PAW code, at 420 eV, with one mean-value k-point in each supercell. In every functional the cell is held at r²SCAN's lattice, and the host's sites and the distances between them are r²SCAN's. At each charge r²SCAN relaxed many starts in the small cell (sites, bonds made or broken, spins and random moves), and the best of those in the main cell. HSE06 then relaxed the best few at the charges that might be stable, with further starts where a carrier might settle on one atom. In the main cell the lowest states' energies add r²SCAN's change from that k-point to a 2×2×2 mesh. Charged cells have Kumagai and Oba's correction (Phys. Rev. B 89, 195205), by our own code, with the static permittivity. Band edges are the perfect crystal's in the same functional, a hybrid's from a coarse mesh plus r²SCAN's change to a fine one, and they aren't shifted to the measured gap. As a check of the size, r²SCAN's lowest structures were relaxed again in the large cell. There is no spin–orbit coupling, dispersion term or vibrational energy. Each run's spin is collinear and fixed. Open shells with no net spin were tried only on dangling bonds in a covalent crystal, or where some moments had turned over by themselves. Holes on separate anions were mostly tried only with parallel spins, so their net spin is undecided.", "known_error": "Against 60 measured levels of pairs, most of them in Si and none a deep one in an oxide, this method's HSE06 missed by 0.09 eV on average and by at most 0.42, so close levels or spins may be in the wrong order, and 14 of the 60 came out metastable or at or beyond a band's edge. Against 18 measured binding energies HSE06 missed by 0.21 eV on average and by at most 0.74, nearly always binding too strongly. Other functionals' values weren't checked against measurements. Levels in wide-gap oxides and nitrides are probably less sure, since they move with the share of exact exchange. The large cell moved about 95% of r²SCAN's levels and bindings by 0.09 eV or less, though it tends to move a layered host's further. Searching 61 defects again, with three times the random moves, found a lower state in HSE06 for 5 of them, by 0.2 to 0.5 eV, and at 7 of 183 stable charges.", "definitions": "The two parts are nearest neighbours of their kinds of site, and an interstitial lies beside its partner or on an atom beside it. A binding energy is the separate parts' energy less the pair's, so it's positive where they attract. At a fixed charge the parts share it in the cheapest way that their counted states allow, which may leave a hole (h⁺) or an electron (e⁻) to the crystal. At a given Fermi level each has its own stable charge, and electrons come and go at that level. A neutral defect is the lowest of its neutral state and its charged ones with their carriers given to the crystal, at the band's edge or self-trapped. Each charge has the lowest sites, shape and spin that were found for it, so a level may join states on unlike sites. Levels are thermodynamic. Stable charges, structures and unlabelled values are HSE06's. A level at or just beyond an edge is of a localised state, and may lie inside the real gap, above all where HSE06's is too narrow. Another functional's values are for the same charges, from its own valence band, and may lie outside its own gap. They're left out where no such state was obtained in it, or its lowest isn't counted. A state isn't counted if a carrier has over 30% of its weight spread on the far half of the atoms, so shallow, hydrogen-like levels are missing, and such a donor or acceptor shows as charged across the gap. Nor is one in which the host breaks down at an extreme charge, by joining its anions with more holes than the parts bring or by further atoms leaving their sites, though most that have a milder charge's shape do count, as do most pairs with v_O at +2. Such states weren't searched in full. A state's energy is its cell's less the perfect cell's, with its electrons exchanged at the valence band's top and no reservoir for its atoms. Its nearest atoms are in Å from its middle. An atom's moment is the spin in its share of the cell, which can be a neighbour's dangling bond's. A small v is a vacancy.", "notes_with_values_in_HSE06_unless_they_name_another_method": [], "band_gap_eV": {"HSE06": 1.14, "r2SCAN": 0.77}, "binding_energies": {"at_fixed_charge": [{"reaction": "Sb_Si(+1) + Ni_i(0) → Sb_Si–Ni_i(+1)", "binding_eV": {"HSE06": -0.12, "r2SCAN": -0.15, "r2SCAN_in_the_large_cell": -0.14}}], "by_fermi_level_in_HSE06": [{"fermi_level": "the valence band's top", "reaction": "Sb_Si(+1) + Ni_i(0) → Sb_Si–Ni_i(+1)", "binding_eV": {"HSE06": -0.12}}, {"fermi_level": "mid-gap", "reaction": "Sb_Si(+1) + Ni_i(0) → Sb_Si–Ni_i(+1)", "binding_eV": {"HSE06": -0.12}}, {"fermi_level": "the conduction band's bottom", "reaction": "Sb_Si(+1) + Ni_i(0) → Sb_Si–Ni_i(+1)", "binding_eV": {"HSE06": -0.12}}], "between_neutral_defects_in_HSE06": {"binding_eV": {"HSE06": -0.12}, "with_their_carriers_in_the_crystal": ["Sb_Si–Ni_i(+1)", "Sb_Si(+1)"]}}, "stable_charges_in_HSE06": [1], "charge_transition_levels": [], "parts_alone": {"Sb_Si": {"stable_charges_in_HSE06": [1], "charge_transition_levels": []}, "Ni_i": {"stable_charges_in_HSE06": [0], "charge_transition_levels": [], "levels_at_or_just_beyond_an_edge_in_HSE06": [{"transition": "(+1/0)", "above_valence_band_eV": {"HSE06": -0.02}, "below_conduction_band_in_HSE06_eV": 1.16}]}}, "states": [{"method": "HSE06, with r²SCAN's change to the finer mesh in its energy", "charge": 1, "stable_for_fermi_levels_eV": [0.0, 1.14], "net_spin_μB": 0, "structure": "One Ni lies between the sites, with 5 Si at 2.27 to 2.38 Å and 1 Sb at 2.54 Å. One Sb lies on a 4-fold site of Si, with 1 Ni at 2.54 Å and 4 Si at 2.54 to 2.62 Å. Those two atoms are 2.54 Å apart.", "energy_eV": {"HSE06": -11689.402}, "of_which_Kumagai_Oba_correction_eV": 0.204, "nearest_atoms": ["Ni 0.24 1.23 -0.24", "Sb -0.24 -1.23 0.24", "Si 1.17 3.08 -1.17", "Si 1.24 0.35 1.71", "Si -1.71 0.35 -1.24", "Si 2.54 1.65 0.19", "Si -0.19 1.65 -2.54", "Si -1.74 -2.62 1.74", "Si 1.27 -2.62 -1.27", "Si -1.57 2.97 1.57", "Si -0.22 4.37 0.22", "Si -0.24 1.64 2.99", "Si -2.99 1.64 0.24"]}, {"method": "HSE06", "charge": -1, "stable_for_fermi_levels_eV": null, "net_spin_μB": 0, "structure": "One Si lies between the sites, with 1 Ni at 2.02 Å and 9 Si at 2.50 to 2.96 Å. One Sb lies on a 4-fold site of Si, with 1 Ni at 2.34 Å and 3 Si at 2.53 to 2.54 Å. One Ni lies on a 4-fold site of Si, with 4 Si at 2.02 to 2.29 Å and 1 Sb at 2.34 Å.", "energy_eV": {"HSE06": -11686.607}, "of_which_Kumagai_Oba_correction_eV": 0.0}], "search": {"charges_tried": [-3, -2, -1, 0, 1, 2, 3], "r2SCAN_relaxations_in_the_small_cell": 312, "r2SCAN_relaxations_in_the_main_cell": 14, "HSE06_relaxations": 4}, "host_crystal": {"lattice": "relaxed in r²SCAN", "primitive_cell_Å": ["0.0000 2.7221 -2.7221", "-2.7221 -2.7221 0.0000", "0.0000 2.7221 2.7221"], "atoms_Å": ["Si -2.0415 0.6805 -2.0416", "Si -0.6805 2.0416 2.0416"], "static_permittivity_in_r2SCAN_xx_yy_zz": [11.7, 11.7, 11.7], "supercells": {"small": {"atoms": 64, "nearest_image_Å": 10.9}, "main": {"atoms": 216, "nearest_image_Å": 16.3, "matrix": [[-3, -6, -3], [-3, 0, 3], [-3, 0, -3]], "k_point": [0.23, -0.23, -0.25]}, "large": {"atoms": 512, "nearest_image_Å": 21.8}}}, "run_times": ["search of many r²SCAN relaxations, four at a time, in the small cell, 12 runs (64 to 65 atoms): 256 to 1,395 s each on 16 vCPUs (AMD EPYC).", "r²SCAN relaxation, in the main cell, 15 runs: 70 to 272 s each on 8 vCPUs (AMD EPYC, Intel Xeon).", "HSE06 band edges, in the primitive cell (2 atoms): 7 s on 32 vCPUs (AMD EPYC).", "r²SCAN band edges, in the primitive cell, 2 runs (2 atoms): 6 to 14 s each on 32 vCPUs (AMD EPYC).", "HSE06 relaxation, in the main cell, 5 runs: 7 to 18 s each on one H100.", "r²SCAN single point, in the main cell on 2×2×2 k-points, 7 runs: 87 to 295 s each on 16 vCPUs (AMD EPYC).", "r²SCAN single point, in the main cell, 3 runs: 71 to 133 s each on 8 vCPUs (AMD EPYC).", "r²SCAN relaxation, in the large cell: 113 s on 32 vCPUs (AMD EPYC).", "r²SCAN relaxation, in the large cell, 3 runs: 11 to 17 s each on one H100."]}